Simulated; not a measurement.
{"formula": "Si", "space_group": "Cmcm", "property": "point defect", "of": {"defect": "interstitial Cu"}, "method": {"name": "r²SCAN supercell at one k-point, searched from several starting structures in PBEsol, corrected for its size, and set against HSE06's band edges", "program": "VASP 6.6.1, with our DFT code for the band edges and the permittivity, and pydefect 0.10.1 for the correction", "known_error": "This sort of defect wasn't checked systematically, but donors' levels deeper than 0.1 eV were 0.4 eV from measured ones on average, and anion vacancies' 0.6 eV; formation energies were 0.5 eV off for Schottky and Frenkel pairs, nearly all in halides, and a like calculation of neutral oxygen vacancies was 0.8 eV off."}, "notes": ["Charges from +3 to −1 were calculated, in a supercell of 60 atoms whose images lie 10.7 Å apart. There, at one mean-value k-point, away from Γ, VASP relaxed six defect structures with PBEsol, and then, with r²SCAN, the best at each charge that the defect held. A relaxation stops, often at its first step in the second functional, once it is predicted to gain under 4 meV more in the first or 8 meV in the second, and that gain is counted. One that runs out of steps may have up to 50 meV left. The size correction (after Kumagai and Oba) uses a static permittivity of 10.4 to 12.9 by axis.", "Where Cu has a partly filled d or f shell, its levels are less sure, since r²SCAN misplaces such a shell.", "Only its likeliest places were calculated, so a lower one may have been missed. Only the nearest neighbours are listed, so longer bonds may be left out."], "caution": "Some of these results are doubtful; see the notes after them.", "structure": {"cell": {"a": 3.83, "b": 10.719, "c": 12.685}, "sites": [["Si", "8f", 0, 0.0287, 0.0906], ["Si", "8f", 0, 0.2427, 0.0549], ["Si", "8f", 0, 0.4287, 0.1573]], "relaxed_in": "r²SCAN", "starting_structure": "a calculated one from the Materials Project"}, "values": {"host_band_gap_eV": 1.03, "stable_charges": [1, 0], "transition_levels": [{"charges": "+1/0", "above_valence_band_eV": 1.0, "below_conduction_band_eV": 0.03, "kind": "shallow donor"}], "formation_energy_with_fermi_level_at_valence_band_top_eV": {"+1": 0.58, "0": 1.58, "-1": 2.97}, "formation_energy_with_fermi_level_in_mid_gap_eV": 1.1, "growth_for_these_energies": {"favours_the_defect": "most", "chemical_potentials_from_elements_at_0_K_eV": {"Cu": -0.1}, "in_equilibrium_with": ["the phases into which the crystal would decompose, in its place", "solid Cu₄Si from our own calculations"]}}, "measured": ["Measured on Si (Fd-3m): defect level below the conduction band 0.15 eV (for Cu, donor, interstitial Cu)."], "ground_state": {"method": "r²SCAN", "program": "our DFT code", "energy_above_hull_meV_per_atom": 110, "magnetic_order": "none"}, "notes_on_the_results": {"notes": ["Aligned by the mean electrostatic potential, HSE06's valence-band top lies 0.24 eV below r²SCAN's, and its conduction-band bottom 0.08 eV above r²SCAN's, whose gap is 0.71 eV with the supercell's settings. Unless it is said below, a deep level stays put while those edges move, so its depth changes by that edge's shift.", "The level (+1/0) is shallow: no deeper state of its electron was found by a search that began in PBEsol, and a hydrogen-like model with a calculated band mass of 0.3 free-electron masses binds it by roughly 0.031 eV. No negative state was found to be stable in the gap (though the crossing (+1/−1) lies only 0.16 eV inside the conduction band).", "At a charge of +1, it has 6 Si at 2.46 to 2.92 Å.", "At a charge of −1 it or the atoms near it can rearrange, but the best such structure that was found misses being stable by 0.35 eV where it comes nearest: it has 6 Si at 2.52 to 3.07 Å.", "These energies put the crystal 110 meV per atom above its competing phases of other formulas, so it is taken as level with them, which narrows the chemical potentials' range or fixes them. From its element at 0 K, whatever else that would form, it costs 0.10 eV less.", "No growth is in equilibrium with so unstable a crystal. Its own atoms' chemical potentials are on average 0.11 eV higher than those that are used, and one element's may be several times that, which would shift the formation energies, but not the levels.", "The remaining notes are on the crystal's structure and ground state.", "Another structure of this formula, a measured one (COD 4104917) in space group Fd-3m, lies 110 meV per atom below the crystal.", "At its size, the gap in r²SCAN is typically 20 to 40% too narrow, by our tests, and can be under half the real one."]}, "run_times": {"this_property": ["Our DFT code, r²SCAN single point (12 atoms, 40 k-points): 6 s on 4 vCPUs (AMD EPYC).", "Our DFT code, HSE06 single point with band energies (12 atoms, 96 k-points, bands at 2 k-points): 2.2 min on 16 vCPUs (AMD EPYC).", "Our DFT code, r²SCAN single point with band energies (12 atoms, 96 k-points, bands at 4 k-points): 9 s on 4 vCPUs (AMD EPYC).", "Our DFT code, r²SCAN DFPT Γ-point phonons, permittivity and Born charges with their ground state (12 atoms, 180 k-points, 640-point k-mesh for the density and further k-points of its own for the field's response): 2.1 min on 16 vCPUs (AMD EPYC).", "pydefect, finite-size charge corrections, 6 runs: 2 s each on 4 vCPUs (Intel Xeon), summing to 12 s.", "Its runs, timed or not, include those on the perfect crystal, and any on an element, but not those behind its hull of competing phases."]}}